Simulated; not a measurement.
{"formula": "Cs2KF3", "space_group": "Immm", "property": "relaxed structure and formation energy", "method": {"name": "r²SCAN", "program": "dft", "known_error": "On oxides and halides in our tests, it missed measured formation enthalpies by 0.07 eV per atom and volumes by 1% on average. Its competing phases and elements may have used any of our builds. Put on one zero, their energies agreed within 0.13 meV per atom in nine of ten, but about one magnetic run in fifty ended in another state."}, "notes": ["A learned potential took the relaxation's first steps, and DFT finished it. No distortion of lower symmetry was looked for, except any that an order of spins or orbitals brings, so the crystal may be unstable against one.", "The hull is built from a list of measured and predicted phases of these elements, in the same method. Most of those were relaxed by a learned potential and then loosely by DFT, which in a few left the potential's cell as it was.", "A label such as F1 counts that element's sites, in the structure's order.", "The formation energy is relative to bcc Cs, bcc K and F₂ molecules.", "Our list of phases has no other structure of this formula, so none was compared.", "The gap of a halide in r²SCAN is typically 25 to 35% too narrow, by our tests."], "structure": {"cell": {"a": 4.05, "b": 5.823, "c": 12.39}, "sites": [["Cs", "4i", 0, 0, 0.3318], ["K", "2a", 0, 0, 0], ["F", "2d", 0.5, 0, 0.5], ["F", "4j", 0.5, 0, 0.145]], "relaxed_in": "r²SCAN", "before_relaxation": {"source": "a calculated one from the Alexandria database", "space_group": "Immm", "cell": {"a": 4.131, "b": 5.895, "c": 12.59}, "sites": [["Cs", "4i", 0, 0, 0.334], ["K", "2a", 0, 0, 0], ["F", "2d", 0.5, 0, 0.5], ["F", "4j", 0.5, 0, 0.1469]]}}, "values": {"formation_energy_eV_per_atom": -2.856, "energy_above_hull_meV_per_atom": 24, "cohesive_energy_eV_per_atom": 3.66, "band_gap_eV": 6.24, "gap_is_direct": true, "least_direct_gap_eV": 6.24, "density_g_per_cm3": 4.11, "volume_Å3_per_atom": 24.35, "magnetic_order": "none", "dimensions_of_bonding": 3, "is_polar": false, "nearest_neighbours_Å": {"K–F": 2.71, "Cs–F": 2.91}, "neighbours": {"Cs": "6 F (2 at 2.91, 2 at 2.93 and 2 at 3.08 Å) [CsF₆ octahedron, angles 82 to 95°]", "K": "6 F (4 at 2.71 and 2 at 2.91 Å) [KF₆ octahedron, angles 83 to 97°]", "F1": "4 Cs at 2.91 Å and 2 K at 2.91 Å", "F2": "2 K at 2.71 Å and 4 Cs (2 at 2.93 and 2 at 3.08 Å)"}, "lowest_mixture_of_other_formulas": [{"formula": "CsF", "space_group": "Fm-3m", "share_of_atoms": 0.667, "formation_energy_eV_per_atom": -2.856, "structure_is_from": "the Materials Project"}, {"formula": "KF", "space_group": "Fm-3m", "share_of_atoms": 0.333, "formation_energy_eV_per_atom": -2.929, "structure_is_from": "the Materials Project"}], "energy_above_that_mixture_meV_per_atom": 24}, "notes_on_the_results": {"notes": ["No moments survive from a start with parallel spins.", "The band gap is direct, at Γ."]}, "run_times": {"relaxation_and_ground_state": ["The learned potential PET-MAD, first guess at the structure, which DFT may not use (6 atoms): 7 s on 4 vCPUs (AMD EPYC).", "r²SCAN single point, 2 runs (6 atoms): 7 s (243 k-points) and 12 s (64 k-points, spin-polarised) on 4 vCPUs (Intel Xeon).", "r²SCAN relaxation (6 atoms, 64 k-points, 4 steps): 8 s on 4 vCPUs (Intel Xeon).", "r²SCAN single point with band energies, 2 runs (6 atoms, 64 k-points): 6 s (bands at 10 k-points) and 10 s (bands at 91 k-points) on 4 vCPUs (Intel Xeon).", "Together these used 3.3 vCPU-minutes."]}}